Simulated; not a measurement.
{"formula": "LaAcRh4", "space_group": "F-43m", "property": "Bader charges", "method": {"name": "r²SCAN, with Bader's analysis of the density", "program": "our DFT code", "known_error": "In our tests on over 100 crystals, our DFT code's and VASP's mean charges of an element differed by 0.01 e in the median, and by about 0.3 e at most, in perchlorates, where our DFT code's match a calculation with all the electrons."}, "notes": ["A Bader charge is not an oxidation state: in a salt it's usually smaller, and in an alloy it also counts how the atoms share the space.", "Our own script averages the atoms' charges, and gives any maximum of the density on a bond between two like atoms of a non-metal or metalloid to those atoms.", "Electrons between the atoms, as in an electride, count as an atom's unless the density has a maximum there.", "The values leave out spin–orbit coupling."], "structure": {"cell": {"a": 7.726}, "sites": [["La", "4a", 0, 0, 0], ["Ac", "4c", 0.25, 0.25, 0.25], ["Rh", "16e", 0.6254, 0.6254, 0.6254]], "relaxed_in": "r²SCAN", "starting_structure": "a calculated one from the Open Quantum Materials Database"}, "values": {"mean_charges_e": {"La": 1.34, "Ac": 1.48, "Rh": -0.71}, "mean_basin_volumes_Å3": {"La": 19.6, "Ac": 21.5, "Rh": 18.5}}, "ground_state": {"method": "r²SCAN", "program": "our DFT code", "energy_above_hull_meV_per_atom": 0, "magnetic_order": "none"}, "run_times": {"this_property": ["Our DFT code, r²SCAN single point with Bader charges (6 atoms, 9×9×9 k-mesh): 29 s on 4 vCPUs (Intel Xeon)."]}}